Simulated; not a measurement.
{"formula": "CsBiIn2Br6", "space_group": "R3", "property": "refractive index and optical absorption", "method": {"name": "r²SCAN with spin–orbit coupling, by independent particles, with the shift that would give HSE06's gap without the coupling, and without excitons, local fields or phonons", "program": "dft", "known_error": "In our tests it missed 15 measured gaps of compounds of Tl, Pb or Bi by 0.4 eV on average, mostly too low, and eight refractive indices were 4% too high."}, "notes": ["Each transition is smeared by 0.1 eV, which limits how well an onset is placed.", "The remaining notes are on the crystal's structure and ground state.", "Without spin–orbit coupling, the gap in r²SCAN+rVV10 of a compound of Pb, Bi or Po can be far wider than the real one, as it is in PbTe and Bi₂Te₃.", "With spin–orbit coupling a gap in r²SCAN+rVV10 is usually too narrow, so it needn't be nearer the real one than the gap without."], "values": {"refractive_index_at_long_wavelengths": 2.29, "electronic_permittivity": 5.23, "refractive_index_at_589_nm": 2.5, "refractive_index_at_589_nm_by_polarisation": {"across c": 2.39, "along c": 2.7}, "birefringence_at_long_wavelengths": 0.027, "birefringence_at_589_nm": 0.309, "abbe_number": null, "onset_of_direct_absorption_at_1_per_μm_eV": 1.45, "onset_above_band_gap_eV": 0.08, "onset_of_direct_absorption_at_10_per_μm_eV": 2.08, "direct_absorption_at_589_nm_per_μm": 11, "efficiency_of_an_ideal_solar_cell_0.5_μm_thick_by_direct_absorption_percent": 30.0}, "structure": {"cell": {"a": 7.888, "c": 22.164}, "sites": [["Cs", "3a", 0, 0, 0], ["Bi", "3a", 0, 0, 0.4806], ["In", "3a", 0, 0, 0.2957], ["In", "3a", 0, 0, 0.8184], ["Br", "9b", -0.0466, 0.2677, 0.5532], ["Br", "9b", 0.005, 0.5826, 0.066]], "relaxed_in": "r²SCAN+rVV10", "starting_structure": "a calculated one from the Alexandria database"}, "ground_state": {"method": "r²SCAN+rVV10", "program": "dft", "energy_above_hull_meV_per_atom": 134, "magnetic_order": "none"}, "notes_on_the_results": {"notes": ["Every transition is moved up by 0.31 eV, which without the coupling would make the least direct gap 2.31 eV, as in HSE06. The coupling narrows r²SCAN's least direct gap by 0.85 eV, to 1.14 eV, which the shift makes 1.45 eV. It narrows r²SCAN's band gap by 0.89 eV, and the same change turns the 2.26 eV in HSE06 into 1.38 eV.", "The polarisations' onsets lie close together: their spread, from where one reaches 1 per μm to where all do, is 0.04 eV.", "Up to 8 eV, the mean ε₂, smoothed by 0.1 eV, has peaks of 2.5 at 2.2 eV, 5.5 at 4.3 eV and 4.6 at 5.9 eV.", "Light of 589 nm lies above the direct gap, so the index there is the real part of a complex one, which we haven't tested and which can change fast with the wavelength. The mean index doesn't rise from 656 nm to 486, where it is 2.50 and 2.29, so it has no Abbe number.", "Sunlight (AM1.5G) offers 33.8 mA/cm² above the band gap of 1.38 eV, of which a film 500 nm thick on a mirror, with no reflection at its front, absorbs 30.2 by direct transitions. With only the radiative loss of a perfect absorber with that gap, a film's efficiency would be 30.0%.", "Without the coupling, by the same functional and shift, absorption would reach 1 per μm at 2.31 eV, which is 0.05 eV above its band gap of 2.26 eV; the index at 589 nm would be 2.46; a film's efficiency would be 15.4%."]}, "run_times": {"this_property": ["r²SCAN single point, 2 runs (10 atoms): 7 s (25 k-points) and 18 s (100 k-points) on 4 vCPUs (Intel Xeon).", "r²SCAN single point with band energies, 2 runs (10 atoms, 25 k-points): 13 s (bands at 25 k-points) and 22 s (bands at 53 k-points) on 4 vCPUs (Intel Xeon).", "HSE06 single point with band energies (10 atoms, 25 k-points, bands at 4 k-points): 91 s on 16 vCPUs (Intel Xeon).", "r²SCAN+SOC single point with band energies (10 atoms, 25 k-points, with a search for the band edges over many further k-points): 28 s on 16 vCPUs (Intel Xeon).", "r²SCAN+SOC single point with independent-particle optics (10 atoms, 50 k-points, 1,350-point k-mesh for the optics, 226 bands): 13 min on 16 vCPUs (Intel Xeon).", "r²SCAN single point with independent-particle optics (10 atoms, 50 k-points, 1,350-point k-mesh for the optics, 113 bands): 74 s on 16 vCPUs (Intel Xeon).", "r²SCAN single point with independent-particle optics (10 atoms, 50 k-points, 113 bands, k·p interpolation between the k-points): 59 s on 4 vCPUs (Intel Xeon).", "Together these used 4.6 vCPU-hours."]}}